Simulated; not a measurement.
{"material": "amorphous SiO₂/largely crystalline HfO₂ with an oxide layer of 50% Sc and 50% W", "family": "dipole layers between amorphous silica and largely crystalline hafnia", "design": {"dopant": "W", "codopant": "Sc", "share": 50}, "added_cations_1e14_per_cm2": {"Sc": 3.63, "W": 3.63}, "method": "Learned potentials made this structure. NEP89 quenched the two films, and PET-MAD relaxed them, and then, with every mass set to 25 u, melted the middle of the stack at 5000 K, held it at 3200 K for 4.5 ps, cooled it to 1400 K in 9 ps and then to 100 K, and relaxed it. r²SCAN at 500 eV (PAW, Γ point, dipole correction) then relaxed it for up to 12 steps, towards 0.12 eV/Å. Atoms tagged 0 stayed where the potentials put them, and those tagged 2 moved as one body. The undoped stacks' and crystalline oxides' values were calculated beforehand in the DFT code, with the same PAW files. A threshold shift is the vacuum step of a blank, which is the same stack with a layer of HfO₂, less this stack's.", "check_against_measurements": "This method missed its check: for six elements, differences between mean shifts were 0.32 V off, where 0.25 was allowed and predicting no change gives 0.44. That supports a large change's direction, and not its size. The other quantities are unchecked. Measured with Sc alone, in other stacks: −0.05 V for a whole film of its oxide, with fixed charge taken out (Adachi et al., ECS Transactions 11(4), 157, 2007). No measured shift was compared for W.", "limits": "There is no silicon channel, gate metal or fixed charge, and the layer was put at the interface by hand. The potentials have no explicit long-range electrostatics. PET-MAD's energies favour large dipoles more than r²SCAN's do, so it probably exaggerates differences between layers. The slab's free faces can set its gap. The melt's height is fixed by an assumed volume for each oxide, which the added thickness mostly repeats.", "note": "This is one small glass. Its step scatters from glass to glass by 0.6 to 1.2 V, depending on the layer, so only the mean of many is a prediction. A state's shares are as the DFT code divides it among the atoms, and another division would give other shares.", "zero_of_the_shifts": "The blank only adds HfO₂ to HfO₂, which should shift nothing, yet its vacuum step lies 0.26 ± 0.05 V from that of the stack with no layer, for an unknown cause. So the zero of these shifts is unsure by about that much, and those from the blank were mostly more negative than the measured ones. This layer's mean shift is negative from the blank and positive from the stack with no layer, so the calculation doesn't show which way it moves a threshold.", "threshold_shift_of_all_cells_V": {"mean": -0.121, "standard_error": 0.074, "cells": 128, "mean_from_the_stack_with_no_layer": 0.144}, "r2SCAN": {"vacuum_step_hafnia_less_silica_eV": -1.451, "slab_gap_eV": 3.187, "highest_filled_state_shares": {"O": 0.96, "Si": 0.0, "Hf": 0.04, "Sc": 0.0, "W": 0.0}, "lowest_empty_state_shares": {"O": 0.39, "Si": 0.0, "Hf": 0.06, "Sc": 0.03, "W": 0.52}, "threshold_shift_V": -0.244, "largest_force_left_eV_per_angstrom": 0.11, "dopants": {"Sc": {"effective_coordination_number": 5.6, "oxygen_bond_angstrom": 2.113, "share_of_its_oxygens_on_Si": 0.05, "share_of_its_oxygens_on_Hf": 0.74}, "W": {"effective_coordination_number": 4.73, "oxygen_bond_angstrom": 1.849, "share_of_its_oxygens_on_Si": 0.15, "share_of_its_oxygens_on_Hf": 0.7}}, "Si_O_Si_bridges": 44, "oxygens_on_one_Si": 8, "O_O_bonds": 0}, "structure_from_the_learned_potentials": {"cell_angstrom": [10.5, 10.5, 30.0], "elements": "O O O O O Si Si O O O O O O O Si O O Si O O O Si Si Si Si O O Si O O O Si O Si O O O O O O O Si O O O Si O Si O O Si Si O O Si O Si O O Si Si O O O Si O Si O O Si O Si O O O O Hf Hf O Hf Hf O O O O O O O O Hf O O Hf Hf O Hf O Hf Hf O O O Hf O Hf Hf O Hf O Hf O O O O Hf O Hf Hf O Hf O Hf O Hf O O O O O O O O O O O O O O O Hf Hf Hf O O O O O O O O O Sc W O O O W Sc W O Sc O O Sc O W O O O O", "tags": "00010000110000011110000101110100111110010010011010111110110100111001111021121221221111122221212221111121122211212212122211121112221211222121211211111111111111111111111111", "positions_angstrom": [[8.595, 2.858, 5.33], [7.49, 2.323, 7.641], [4.572, 2.184, 7.925], [5.482, 6.6, 11.098], [8.938, 7.068, 8.582], [7.246, 3.088, 6.232], [4.482, 1.883, 6.336], [7.182, 4.684, 6.514], [7.674, 3.038, 11.75], [3.486, 0.603, 9.763], [0.291, 10.341, 7.995], [3.583, 8.041, 5.878], [9.866, 8.601, 6.289], [5.073, 6.066, 6.443], [10.054, 2.414, 5.933], [8.709, 5.629, 10.854], [2.103, 2.119, 15.297], [4.497, 1.845, 9.555], [3.78, 2.832, 10.687], [5.875, 2.416, 5.652], [7.478, 7.368, 6.48], [3.532, 6.531, 6.482], [8.811, 2.454, 8.563], [5.005, 8.024, 11.663], [6.568, 6.095, 7.017], [8.79, 3.753, 9.444], [1.982, 8.82, 10.18], [3.719, 2.443, 12.274], [2.935, 6.519, 8.003], [3.816, 5.181, 9.698], [10.207, 0.818, 5.595], [3.209, 9.513, 6.466], [3.208, 3.627, 13.293], [0.65, 8.821, 11.06], [1.116, 9.544, 12.418], [2.613, 1.255, 12.484], [8.961, 1.147, 9.457], [2.65, 5.409, 5.669], [6.499, 6.269, 8.638], [5.988, 1.55, 10.18], [4.184, 0.282, 6.091], [2.167, 3.931, 6.21], [0.804, 5.637, 9.472], [8.343, 9.506, 8.107], [10.048, 2.59, 7.543], [5.412, 5.658, 9.806], [2.372, 10.078, 14.54], [9.527, 10.202, 9.005], [6.287, 4.366, 10.221], [0.786, 3.398, 5.506], [2.492, 3.633, 14.761], [1.576, 0.335, 13.321], [9.934, 9.633, 10.417], [4.593, 8.862, 10.334], [9.848, 6.393, 9.908], [2.064, 4.099, 7.844], [3.313, 9.522, 9.622], [3.756, 7.889, 12.674], [1.741, 9.798, 5.871], [7.848, 4.242, 10.652], [8.673, 8.107, 7.313], [3.147, 9.31, 8.068], [10.492, 7.354, 11.074], [6.533, 10.234, 14.53], [7.215, 9.686, 13.206], [3.262, 2.797, 5.805], [2.335, 5.307, 8.915], [6.28, 8.66, 12.394], [7.443, 0.48, 12.22], [6.609, 1.772, 11.694], [6.742, 10.255, 17.638], [0.245, 10.005, 6.405], [3.923, 2.752, 24.603], [5.072, 2.64, 20.972], [1.416, 1.26, 19.826], [1.482, 2.751, 24.664], [10.356, 2.312, 18.936], [2.631, 4.501, 24.238], [9.131, 8.001, 22.649], [0.329, 0.905, 15.971], [0.042, 6.25, 23.139], [9.172, 9.756, 24.599], [5.148, 6.357, 20.994], [10.384, 6.173, 20.965], [8.313, 2.759, 19.084], [3.507, 7.495, 15.807], [5.31, 9.369, 21.053], [9.171, 2.755, 24.602], [6.73, 2.753, 24.656], [2.63, 1.001, 24.237], [6.411, 1.003, 22.838], [6.502, 2.727, 17.274], [7.877, 4.502, 24.23], [9.224, 7.798, 20.484], [1.481, 9.749, 24.662], [0.044, 2.752, 23.133], [9.134, 1.009, 22.646], [3.071, 6.82, 17.583], [1.222, 4.69, 20.42], [2.392, 8.216, 18.853], [4.752, 0.596, 19.191], [8.605, 8.786, 13.596], [2.63, 8.0, 24.239], [1.038, 3.979, 18.596], [0.078, 4.78, 16.612], [5.292, 6.253, 23.129], [6.407, 4.503, 22.84], [7.878, 8.002, 24.231], [6.442, 4.337, 19.617], [3.308, 1.353, 20.579], [3.883, 1.003, 22.652], [8.156, 8.215, 16.191], [6.731, 6.253, 24.655], [3.924, 9.755, 24.609], [8.745, 9.479, 17.566], [3.882, 8.007, 22.652], [1.077, 9.737, 19.398], [7.88, 1.003, 24.229], [1.159, 1.002, 22.848], [0.046, 9.75, 23.132], [7.826, 6.336, 20.516], [4.303, 4.568, 20.346], [2.651, 3.331, 20.779], [5.293, 2.752, 23.13], [8.761, 0.612, 16.168], [10.259, 3.25, 20.832], [10.425, 9.461, 20.992], [1.157, 4.503, 22.852], [1.483, 6.25, 24.67], [3.926, 6.253, 24.606], [10.476, 9.204, 16.087], [6.731, 9.754, 24.657], [2.752, 9.825, 20.721], [7.597, 8.526, 19.268], [9.128, 4.509, 22.647], [3.879, 4.507, 22.649], [9.172, 6.252, 24.611], [1.327, 6.148, 17.244], [1.159, 7.997, 22.85], [2.609, 8.161, 14.236], [5.292, 9.754, 23.134], [3.67, 7.97, 20.536], [3.858, 2.763, 18.522], [6.408, 8.004, 22.84], [4.683, 1.155, 16.224], [10.184, 0.353, 18.263], [6.729, 5.736, 17.313], [5.008, 8.168, 18.912], [8.494, 4.041, 15.99], [3.57, 3.814, 16.014], [10.46, 2.66, 16.87], [6.274, 2.258, 19.311], [7.632, 4.218, 17.498], [0.248, 0.974, 13.966], [9.122, 4.975, 18.384], [10.082, 8.325, 18.731], [3.386, 2.077, 16.898], [6.291, 6.536, 19.18], [6.11, 9.821, 19.43], [5.272, 2.031, 12.645], [8.464, 4.476, 20.56], [4.319, 5.593, 18.567], [1.216, 4.559, 14.938], [6.797, 0.942, 16.0], [0.708, 7.624, 14.121], [9.583, 7.974, 14.986], [2.682, 6.064, 20.548], [9.562, 6.258, 15.468], [7.184, 0.532, 20.162], [2.124, 0.804, 17.315]]}, "structure_after_r2SCAN": {"cell_angstrom": [10.5, 10.5, 30.0], "elements": "O O O O O Si Si O O O O O O O Si O O Si O O O Si Si Si Si O O Si O O O Si O Si O O O O O O O Si O O O Si O Si O O Si Si O O Si O Si O O Si Si O O O Si O Si O O Si O Si O O O O Hf Hf O Hf Hf O O O O O O O O Hf O O Hf Hf O Hf O Hf Hf O O O Hf O Hf Hf O Hf O Hf O O O O Hf O Hf Hf O Hf O Hf O Hf O O O O O O O O O O O O O O O Hf Hf Hf O O O O O O O O O Sc W O O O W Sc W O Sc O O Sc O W O O O O", "tags": "00010000110000011110000101110100111110010010011010111110110100111001111021121221221111122221212221111121122211212212122211121112221211222121211211111111111111111111111111", "positions_angstrom": [[8.595, 2.858, 5.33], [7.49, 2.323, 7.641], [4.572, 2.184, 7.925], [5.547, 6.614, 11.103], [8.938, 7.068, 8.582], [7.246, 3.088, 6.232], [4.482, 1.883, 6.336], [7.182, 4.684, 6.514], [7.672, 3.066, 11.753], [3.505, 0.593, 9.776], [0.291, 10.341, 7.995], [3.583, 8.041, 5.878], [9.866, 8.601, 6.289], [5.073, 6.066, 6.443], [10.054, 2.414, 5.933], [8.717, 5.637, 10.852], [2.074, 2.25, 15.22], [4.496, 1.845, 9.54], [3.773, 2.865, 10.624], [5.875, 2.416, 5.652], [7.478, 7.368, 6.48], [3.532, 6.531, 6.482], [8.811, 2.454, 8.563], [5.045, 8.034, 11.654], [6.568, 6.095, 7.017], [8.78, 3.756, 9.44], [2.016, 8.8, 10.186], [3.702, 2.504, 12.215], [2.935, 6.519, 8.003], [3.813, 5.218, 9.722], [10.207, 0.818, 5.595], [3.209, 9.513, 6.466], [3.192, 3.706, 13.212], [0.676, 8.826, 11.054], [1.142, 9.583, 12.392], [2.582, 1.339, 12.406], [8.963, 1.147, 9.457], [2.65, 5.409, 5.669], [6.499, 6.269, 8.638], [5.99, 1.572, 10.161], [4.184, 0.282, 6.091], [2.167, 3.931, 6.21], [0.807, 5.638, 9.471], [8.343, 9.506, 8.107], [10.048, 2.59, 7.543], [5.419, 5.67, 9.813], [2.518, 10.191, 14.435], [9.527, 10.202, 9.005], [6.286, 4.37, 10.213], [0.786, 3.398, 5.506], [2.491, 3.754, 14.683], [1.603, 0.389, 13.274], [9.958, 9.631, 10.406], [4.634, 8.86, 10.316], [9.856, 6.403, 9.908], [2.064, 4.099, 7.844], [3.338, 9.512, 9.62], [3.776, 7.874, 12.635], [1.741, 9.798, 5.871], [7.848, 4.26, 10.646], [8.673, 8.107, 7.313], [3.147, 9.31, 8.068], [10.509, 7.36, 11.074], [6.562, 10.355, 14.531], [7.21, 9.762, 13.208], [3.262, 2.797, 5.805], [2.335, 5.307, 8.915], [6.275, 8.701, 12.439], [7.421, 0.52, 12.185], [6.594, 1.814, 11.672], [6.733, 10.493, 17.578], [0.245, 10.005, 6.405], [3.906, 3.101, 24.554], [5.061, 2.959, 20.91], [1.421, 1.599, 19.747], [1.464, 3.1, 24.615], [10.356, 2.632, 18.895], [2.614, 4.85, 24.189], [9.114, 8.349, 22.6], [0.289, 1.126, 15.934], [0.025, 6.599, 23.09], [9.154, 10.104, 24.551], [5.159, 6.695, 20.947], [10.392, 6.521, 20.93], [8.305, 3.052, 19.012], [3.666, 7.75, 15.814], [5.315, 9.681, 21.001], [9.154, 3.104, 24.553], [6.712, 3.102, 24.608], [2.613, 1.349, 24.188], [6.394, 1.352, 22.79], [6.483, 2.983, 17.248], [7.86, 4.851, 24.182], [9.229, 8.135, 20.443], [1.464, 10.098, 24.613], [0.027, 3.101, 23.084], [9.116, 1.358, 22.597], [3.132, 7.136, 17.575], [1.224, 5.028, 20.394], [2.381, 8.521, 18.821], [4.771, 0.878, 19.136], [8.628, 8.91, 13.571], [2.613, 8.348, 24.19], [1.022, 4.34, 18.569], [0.159, 5.036, 16.58], [5.275, 6.602, 23.08], [6.389, 4.852, 22.791], [7.86, 8.35, 24.182], [6.446, 4.636, 19.594], [3.302, 1.695, 20.496], [3.866, 1.352, 22.603], [8.19, 8.439, 16.199], [6.713, 6.602, 24.606], [3.906, 10.104, 24.56], [8.741, 9.757, 17.535], [3.865, 8.356, 22.604], [1.082, 10.066, 19.332], [7.863, 1.352, 24.18], [1.142, 1.35, 22.799], [0.029, 10.099, 23.084], [7.846, 6.638, 20.43], [4.317, 4.905, 20.332], [2.654, 3.672, 20.734], [5.276, 3.101, 23.082], [8.731, 0.9, 16.131], [10.257, 3.579, 20.79], [10.435, 9.802, 20.941], [1.14, 4.852, 22.803], [1.466, 6.599, 24.621], [3.909, 6.602, 24.557], [10.463, 9.472, 16.093], [6.714, 10.102, 24.608], [2.758, 10.172, 20.655], [7.604, 8.825, 19.241], [9.111, 4.857, 22.598], [3.862, 4.855, 22.6], [9.154, 6.601, 24.562], [1.429, 6.43, 17.104], [1.142, 8.346, 22.802], [2.719, 8.275, 14.227], [5.275, 10.102, 23.085], [3.661, 8.307, 20.496], [3.734, 2.924, 18.46], [6.391, 8.352, 22.792], [4.673, 1.277, 16.227], [10.131, 0.67, 18.244], [6.741, 5.965, 17.24], [5.001, 8.444, 18.858], [8.512, 4.234, 15.907], [3.594, 3.897, 15.916], [10.544, 2.926, 16.845], [6.289, 2.556, 19.272], [7.663, 4.454, 17.407], [0.271, 1.002, 13.933], [9.122, 5.238, 18.314], [10.098, 8.631, 18.703], [3.348, 2.21, 16.838], [6.303, 6.804, 19.101], [6.115, 10.112, 19.377], [5.251, 2.094, 12.61], [8.451, 4.789, 20.509], [4.329, 5.837, 18.526], [1.257, 4.731, 14.893], [6.766, 1.168, 15.934], [0.779, 7.844, 14.247], [9.609, 8.182, 14.999], [2.691, 6.404, 20.488], [9.571, 6.466, 15.477], [7.199, 0.828, 20.098], [2.079, 0.92, 17.241]]}, "run_times": ["melt and quench of 2 cells with the learned potential PET-MAD, 64 runs (170 atoms): 4,254 to 5,451 s each on 4 vCPUs (AMD EPYC).", "r²SCAN relaxation, 128 runs (170 atoms): 150 to 1,060 s each on 16 vCPUs (AMD EPYC, Intel Xeon).", "HSE06 single point, 4 runs (170 atoms): 448 to 1,343 s each on 16 vCPUs (AMD EPYC, Intel Xeon)."]}